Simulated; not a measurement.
{"formula": "Sr3W5N12", "space_group": "Ia-3d", "property": "effective masses", "method": {"name": "r²SCAN without spin–orbit coupling or phonons, as the bare bands' conductivity masses, averaged over each edge's carriers at 300 K", "program": "The DFT code and BoltzTraP2 26.3.1", "known_error": "In our tests against HSE06 with spin–orbit coupling, r²SCAN's mean masses were 8% off for the electrons of 12 semiconductors and 13% off for the holes of nine, which were mostly too light."}, "notes": ["The distance to the next band is the least at one k-point, among the states within 0.1 eV of the edge.", "Spin–orbit coupling on its heavy atoms can change the masses markedly.", "Coordinates of k are in the reciprocal axes of the conventional cell.", "The remaining notes are on the crystal's structure and ground state.", "The gap in r²SCAN is typically 20 to 30% too narrow, by our tests."], "caution": "Some of these results are doubtful; see the notes after them.", "structure": {"cell": {"a": 13.057}, "sites": [["Sr", "24c", 0.125, 0, 0.25], ["W", "16a", 0, 0, 0], ["W", "24d", 0.375, 0, 0.25], ["N", "96h", 0.0372, 0.0412, 0.645]], "relaxed_in": "r²SCAN", "starting_structure": "a calculated one from the Open Quantum Materials Database"}, "values": {"electron_mass_mₑ": 0.6, "electron_density_of_states_mass_mₑ": 0.88, "effective_density_of_conduction_states_at_300_K_per_cm3": 2.1e+19, "conduction_bottom_at": "Γ", "distance_to_the_next_conduction_band_eV": 0.0, "hole_mass_mₑ": 2.5, "hole_density_of_states_mass_mₑ": 7.1, "effective_density_of_valence_states_at_300_K_per_cm3": 4.8e+20, "valence_top_at": "Γ", "distance_to_the_next_valence_band_eV": 0.0}, "ground_state": {"method": "r²SCAN", "program": "dft", "energy_above_hull_meV_per_atom": 6, "magnetic_order": "none"}, "notes_on_the_results": {"notes": ["Two bands meet at the conduction bottom, to within 5 meV.", "With spin–orbit coupling the valence top is at a point near k = (0.5, 0, 0), so the holes' masses may differ from these."]}, "run_times": {"this_property": ["r²SCAN single point with band energies, 6 runs (80 atoms, 2×2×2 k-mesh): from 16 s (bands at 8 k-points) to 9.4 min (bands at 320 k-points) on 16 vCPUs (Intel Xeon), summing to 22 min.", "BoltzTraP2, band interpolation and Boltzmann transport (80 atoms, 28 bands, 148 irreducible k-points): 5 s on 4 vCPUs (AMD EPYC).", "Together these used 5.9 vCPU-hours."]}}